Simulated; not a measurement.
{"reaction": "Ta(nPr)Cl4 → TaCl4 + nPr", "what": "Loss of nPr from tetrachloro(propyl)tantalum as a radical, in the gas", "ligands": {"nPr": "propyl"}, "about": "Each species is calculated as one uncharged molecule in vacuum, in its lowest form found, whatever its form in a real solid, liquid or vapour. Molecules are chosen to fill series, and some have never been made.", "series": ["Loss of X from TaCl4X as a radical, in the gas"], "method": {"program": "The DFT code, in Gaussian basis sets, with all electrons and scalar relativity (X2C).", "structures": "Shapes, conformers and spins were searched with the learned potential OrbMol-v2. The lowest few of each spin were then relaxed in PBE0-D3(BJ), which also gave the harmonic vibrations. That used x2c-TZVPPall on C and H, and the energies' basis on other atoms.", "energies": "Single points on those structures, each with a search for lower electronic states, in x2c-TZVPPall (quadruple zeta from K on) with added diffuse functions, and with no counterpoise correction. Open shells are unrestricted, and so is a singlet where that lowers it. Each species has the spin that is lowest in ωB97M-V, which is the main method. ωB97M(2) is a double hybrid. Its second-order term can fail badly for a partly filled d shell, above all in the first row.", "CCSD(T)": "On restricted Hartree–Fock orbitals, in x2c-TZVPPall, plus MP2's change on going to x2c-QZVPPall with added diffuse functions. Hf to Hg instead have cc-pwCVTZ-PP and cc-pwCVQZ-PP, with core potentials. The valence is correlated, with any shells just under it, and the rest is frozen. It isn't extrapolated to a complete basis.", "thermal_terms": "An ideal gas at 1 bar, of rigid rotors with PBE0-D3(BJ)'s unscaled harmonic vibrations. The entropy of modes under about 100 cm⁻¹ is damped by Grimme's formula. Only one conformer counts, so entropies and free energies of floppy molecules are rough. All the methods share these terms, and the spin–orbit shift.", "charges_and_bond_orders": "Intrinsic charges and spin populations come from the DFT code's own form of intrinsic atomic orbitals, and bond orders are Wiberg–Mayer indices in similar orbitals.", "spin_orbit_coupling": "Its shift is that of self-consistent two-component PBE0, in a triple-zeta basis with spin–orbit core potentials on heavy atoms. A light degenerate radical has its first-order lowering instead, and a free F, Cl or Br atom has its hydride's shift plus that lowering (an atom's from the DFT code's built-in PBE atom)."}, "check_against_measurements": "On 30 measured transition metals' bond enthalpies (nearly all to F, Cl or methyl, and none of them to Zr or Hf), ωB97M-V is off by a mean of 18 kJ/mol (4.8%), and passes the marks that were set beforehand. Its changes between like molecules are 23% off, and 47 of the 49 clear ones have the right sign. The other methods' mean errors are PBE0-D3(BJ) 3.7%, r²SCAN-D4 6.2%, ωB97M(2) 5.3%, CCSD(T) 3.8% on 25. CCSD(T)'s leaves out 1 case with a free Cu atom or opposed spins, withheld by a rule made after this check showed that such values can be far off.", "check_of_the_search": "Of 139 random reactions that were searched again, with 2.5 times the effort and other random starts, 0 of 263 species and 2 of 32 saddles came out over 4 kJ/mol lower. The largest fall in a barrier was 41 kJ/mol (13%). The reaction enthalpies moved by a mean of 0.1 kJ/mol (0.04%). That leaves out 1 whose repeat hadn't ended.", "products_less_reactants": {"enthalpy_at_298_K_kJ_per_mol": {"ωB97M-V": 209.0, "PBE0-D3(BJ)": 210.4, "r²SCAN-D4": 203.7, "ωB97M(2)": 225.1, "CCSD(T)": 220.5}, "agreement": "The 5 values agree on its sign. They span 21 kJ/mol, or 10% of ωB97M-V's.", "its_parts_kJ_per_mol": {"ωB97M-V electronic energy": 223.3, "spin–orbit shift": -2.2, "PBE0-D3(BJ) zero-point energy": -14.8, "heating to 298 K": 2.6}, "PBE0-D3(BJ)_entropy_at_298_K_J_per_mol_K": 196, "ωB97M-V_Gibbs_energy_at_1_bar_kJ_per_mol": {"298 K": 151, "500 K": 110, "700 K": 69}, "D3(BJ)_dispersion's_part_of_PBE0's_value_kJ_per_mol": 19.0}, "the_broken_bond_in_PBE0-D3(BJ)": {"ligand": "nPr", "distances_Å": {"Ta–C": 2.135}, "bond_order": 0.91, "relaxed_force_constant_N_per_m": 201, "ligand's_intrinsic_charge_e": -0.19, "ligand's_Bader_charge_e": -0.31, "electronic_energy_to_part_the_unrelaxed_fragments_kJ_per_mol": 321, "their_relaxation_afterwards_kJ_per_mol": {"the rest": -65, "the ligand": -31}}, "ceilings_on_the_rate": {"method": "A rough ceiling, as no path was searched: the equilibrium constant, times the rate at which the two products would rejoin if every collision of hard spheres 5 Å across did so, and at most kT/h. A barrier to rejoining, a change of spin or the need to line up makes the real rate lower, perhaps by powers of ten. It's the forward rate alone, in the high-pressure limit, so a small molecule at a reactor's pressure can be far slower, and a surface far faster. The rates aren't checked against measurements, and an error of 10 kJ/mol changes one 8-fold at 300 °C. The methods share their entropies, whose error can be tenfold too, and isn't in the spread.", "200 °C": {"log10_of_the_rate_per_s": {"ωB97M-V": -2.9, "PBE0-D3(BJ)": -3.1, "r²SCAN-D4": -2.3, "ωB97M(2)": -4.7, "CCSD(T)": -4.2}, "spread_across_methods_in_powers_of_ten": 2.4, "in_ωB97M-V": {"set_by": "the products' parting", "ΔH_kJ_per_mol": 208, "log10_of_the_prefactor_of_exp(−ΔH/RT)_per_s": 20.0}}, "300 °C": {"log10_of_the_rate_per_s": {"ωB97M-V": 1.1, "PBE0-D3(BJ)": 1.0, "r²SCAN-D4": 1.6, "ωB97M(2)": -0.4, "CCSD(T)": 0.0}, "spread_across_methods_in_powers_of_ten": 2.0, "in_ωB97M-V": {"set_by": "the products' parting", "ΔH_kJ_per_mol": 207, "log10_of_the_prefactor_of_exp(−ΔH/RT)_per_s": 20.0}}, "400 °C": {"log10_of_the_rate_per_s": {"ωB97M-V": 3.9, "PBE0-D3(BJ)": 3.8, "r²SCAN-D4": 4.3, "ωB97M(2)": 2.7, "CCSD(T)": 3.0}, "spread_across_methods_in_powers_of_ten": 1.7, "in_ωB97M-V": {"set_by": "the products' parting", "ΔH_kJ_per_mol": 206, "log10_of_the_prefactor_of_exp(−ΔH/RT)_per_s": 19.9}}}, "species": [{"species": "Ta(nPr)Cl4", "name": "tetrachloro(propyl)tantalum", "formula": "C3H7Cl4Ta", "spin": "singlet", "starts_relaxed": {"by the learned potential": 32, "by DFT, until clearly higher": 3}, "in_PBE0-D3(BJ)": {"bonds_to_the_centre": [{"ligand": "nPr", "count": 1, "distances_Å": {"Ta–C": 2.135}, "bond_order": 0.91, "relaxed_force_constant_N_per_m": 201, "ligand's_intrinsic_charge_e": -0.19}, {"ligand": "Cl", "count": 2, "distances_Å": {"Ta–Cl": 2.314}, "bond_order": 0.94, "relaxed_force_constant_N_per_m": 221, "ligand's_intrinsic_charge_e": -0.32}, {"ligand": "Cl", "count": 1, "distances_Å": {"Ta–Cl": 2.266}, "bond_order": 1.07, "relaxed_force_constant_N_per_m": 261, "ligand's_intrinsic_charge_e": -0.25}, {"ligand": "Cl", "count": 1, "distances_Å": {"Ta–Cl": 2.284}, "bond_order": 1.02, "relaxed_force_constant_N_per_m": 242, "ligand's_intrinsic_charge_e": -0.28}], "angles_degrees": {"C–Ta–Cl": [86, 116, 118], "Cl–Ta–Cl": [90, 93, 126, 172]}, "centre's_charge_e": {"intrinsic": 1.35, "Bader": 2.52}, "dipole_moment_D": 1.82, "highest_filled_level_eV": -8.36, "orbital_gap_eV": 5.2, "zero_point_energy_kJ_per_mol": 259.0, "entropy_at_298_K_J_per_mol_K": 473, "strongest_harmonic_infrared_bands_[cm⁻¹,km/mol]": [[364, 159], [397, 30], [408, 91], [3046, 39], [3127, 53]], "atoms_Å": "Ta 0.000 0.000 0.000; C -0.014 -2.034 3.933; C -0.052 -0.961 2.853; C 0.060 -1.566 1.450; H -0.838 -2.739 3.809; H -0.094 -1.590 4.927; H 0.919 -2.598 3.888; H -0.983 -0.393 2.941; H 0.764 -0.251 3.020; H 1.000 -2.113 1.344; H -0.765 -2.257 1.265; Cl 2.296 0.118 0.261; Cl -2.299 -0.259 0.041; Cl 0.155 -0.649 -2.166; Cl -0.212 2.152 0.734"}}, {"species": "TaCl4", "name": "tantalum tetrachloride", "formula": "Cl4Ta", "spin": "doublet", "⟨S²⟩_in_ωB97M-V": 0.752, "starts_relaxed": {"by the learned potential": 16, "by DFT, until clearly higher": 5}, "in_PBE0-D3(BJ)": {"bonds_to_the_centre": [{"ligand": "Cl", "count": 4, "distances_Å": {"Ta–Cl": 2.266}, "bond_order": 1.06, "relaxed_force_constant_N_per_m": 278, "ligand's_intrinsic_charge_e": -0.29}], "angles_degrees": {"Cl–Ta–Cl": [103, 124]}, "centre's_charge_e": {"intrinsic": 1.15, "Bader": 2.23}, "centre's_intrinsic_spin_population": 0.91, "dipole_moment_D": 0.0, "highest_filled_level_eV": -5.84, "orbital_gap_eV": 2.72, "zero_point_energy_kJ_per_mol": 12.6, "entropy_at_298_K_J_per_mol_K": 382, "strongest_harmonic_infrared_bands_[cm⁻¹,km/mol]": [[107, 7], [392, 58], [406, 204]], "atoms_Å": "Ta 0.000 0.000 0.000; Cl 0.661 -1.938 -0.971; Cl 1.082 1.975 -0.246; Cl 0.254 -0.437 2.209; Cl -1.998 0.399 -0.992"}}, {"species": "nPr", "name": "propyl radical", "formula": "C3H7", "smiles": "[CH2]CC", "spin": "doublet", "⟨S²⟩_in_ωB97M-V": 0.753}], "run_times": ["search over shapes, conformers and spins, with the learned potential OrbMol-v2, 3 runs (5 to 15 atoms): 22 to 86 s each on 4 vCPUs (AMD EPYC).", "PBE0-D3(BJ) relaxations and vibrations, in the DFT code (15 atoms): 661 s on 8 vCPUs (AMD EPYC).", "single points in four functionals, with PBE0's charges and bond orders, in the DFT code (15 atoms): 195 s on 8 vCPUs (AMD EPYC).", "PBE0-D3(BJ) relaxations and vibrations, in the DFT code, 2 runs (5 to 10 atoms): 15 to 1,761 s each on 4 vCPUs (AMD EPYC).", "single points in four functionals, with PBE0's charges and bond orders, in the DFT code, 2 runs (5 to 10 atoms): 35 to 140 s each on 4 vCPUs (AMD EPYC).", "PBE0 single points without and with spin–orbit coupling, in the DFT code (15 atoms): 22 s on 8 vCPUs (AMD EPYC).", "CCSD(T) in a triple-zeta basis, and MP2 in a quadruple-zeta one, in the DFT code (15 atoms): 398 s on 32 vCPUs (AMD EPYC).", "PBE0 single points without and with spin–orbit coupling, in the DFT code, 2 runs (5 to 10 atoms): 13 to 47 s each on 4 vCPUs (AMD EPYC).", "CCSD(T) in a triple-zeta basis, and MP2 in a quadruple-zeta one, in the DFT code (5 atoms): 214 s on 16 vCPUs (AMD EPYC).", "CCSD(T) in a triple-zeta basis, and MP2 in a quadruple-zeta one, in the DFT code (10 atoms): 22 s on 8 vCPUs (AMD EPYC).", "PBE0-D3(BJ) single points of the two unrelaxed fragments, in the DFT code (5 atoms): 14 s on 8 vCPUs (AMD EPYC)."]}